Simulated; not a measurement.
{"formula": "Ca2MoO5", "space_group": "C2", "property": "Pockels effect", "method": {"name": "r²SCAN perturbation theory for χ⁽²⁾, the Raman tensors, the Born charges and the vibrations at Γ, in a clamped cell at 0 K and at low optical frequency", "program": "The DFT code, with our own scripts for combining those by Veithen, Gonze and Ghosez's formula", "known_error": "In our tests on ten bulk crystals with gaps over 1.5 eV in r²SCAN, a main entry was typically 16% from the measured one and 0.6 to 1.3 times it, but three or four times off against films of AlN and GaN, and other entries were rougher."}, "notes": ["r is in Voigt's notation, with x along a, y along b and z normal to both. Symmetry gives the entries that aren't listed, and all change sign in the inverted crystal.", "Each largest value is over all polarisations of the light and directions of the field. The field's sense, which isn't given, is the one that makes r positive, and its parts' signs follow that.", "A field E changes the refractive index n by −n³rE/2.", "The electrons' and the ions' parts are given for the six largest entries only.", "The remaining notes are on the crystal's structure and ground state.", "In a wide-gap oxide of Ti, V, Nb, Ta, Mo or W, the gap in r²SCAN is typically 0 to 15% below the measured edge of absorption, by our tests."], "structure": {"cell": {"a": 10.414, "b": 4.339, "c": 6.45, "beta": 124.41}, "sites": [["Ca", "4c", 0.1963, 0, 0.7431], ["Mo", "2a", 0, 0.0648, 0], ["O", "2a", 0, 0.4727, 0], ["O", "4c", 0.0454, 0.9758, 0.318], ["O", "4c", 0.2134, 0.9985, 0.1276]], "relaxed_in": "r²SCAN", "starting_structure": "a calculated one from the Alexandria database"}, "values": {"largest_r_pm_per_V": 2.1, "largest_n3r_pm_per_V": 13.9, "largest_n3r_over_the_permittivity_along_the_field_pm_per_V": 1.24, "of_the_largest_r": {"light_polarised": "at θ = 87° from z and φ = 134° from x", "field": "at θ = 86° from z and φ = 165° from x", "electrons_part_pm_per_V": 0.42, "ions_part_pm_per_V": 1.68, "clamped_permittivity_along_the_field": 12.8, "vibrations_that_give_most": [{"frequency_cm-1": 219, "part_pm_per_V": 0.75, "kinetic_energy": "49% on O and 41% on Ca"}, {"frequency_cm-1": 254, "part_pm_per_V": 0.44, "kinetic_energy": "46% on Ca and 45% on O"}]}, "of_the_largest_n3r_over_the_permittivity": {"light_polarised": "at θ = 88° from z and φ = 45° from x", "field": "at θ = 70° from z and φ = 39° from x", "refractive_index": 1.869, "r_pm_per_V": 1.77, "electrons_part_pm_per_V": 0.08, "ions_part_pm_per_V": 1.69, "clamped_permittivity_along_the_field": 9.36, "vibrations_that_give_most": [{"frequency_cm-1": 219, "part_pm_per_V": 0.65, "kinetic_energy": "49% on O and 41% on Ca"}, {"frequency_cm-1": 164, "part_pm_per_V": -0.42, "kinetic_energy": "44% on O, 43% on Ca and 12% on Mo"}]}, "r_pm_per_V": {"r61": 2.04, "r32": 1.04, "r43": 0.98, "r22": 0.7, "r12": 0.3, "r52": -0.24, "r63": -0.04, "r41": -0.04}, "electrons_parts_pm_per_V": {"r61": 0.56, "r32": 0.52, "r43": 0.57, "r22": -1.56, "r12": 0.5, "r52": -0.05}, "ions_parts_pm_per_V": {"r61": 1.47, "r32": 0.52, "r43": 0.41, "r22": 2.25, "r12": -0.2, "r52": -0.19}, "refractive_indices_for_light_polarised": {"along b": 1.819, "at θ = 36° from z and φ = 0° from x": 1.87, "at θ = 54° from z and φ = 180° from x": 1.957}}, "ground_state": {"method": "r²SCAN", "program": "dft", "energy_above_hull_meV_per_atom": 71, "magnetic_order": "none"}, "notes_on_the_results": {"notes": ["The electrons' response keeps r²SCAN's own gap, which is about 3.4 eV on its k-mesh, though a mesh can miss the band edges. The cell is clamped, as above its acoustic resonances, so the part that a piezoelectric strain adds is left out.", "The product n³r is largest for about the same light and field as r."]}, "run_times": {"this_property": ["r²SCAN DFPT Raman tensors and χ⁽²⁾ with their ground state (8 atoms, 48 k-points, further k-points of its own for the field's response): 23 s on 16 vCPUs (AMD EPYC).", "r²SCAN DFPT Γ-point phonons, permittivity and Born charges with their ground state (8 atoms, 72 k-points, further k-points of its own for the field's response): 10 s on 16 vCPUs (AMD EPYC).", "Together these used 8.8 vCPU-minutes."]}}